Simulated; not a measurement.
{"series": "H₂ splitting across the bonds of hydrogenated amorphous silicon carbonitride (SiCN:H) with 21% H", "what_changes": "the bond", "about": "These values are gathered from the members' own records, and the series may have further members that aren't given here. A pair of members is compared in the methods that have both. The methods disagree on it if two put it in opposite orders, each by more than any stated margin, and it's otherwise too close to tell if one is within that margin. Signs are counted likewise. A percentage is null where the mean size is within the margin. Agreement between methods doesn't show that they're right.", "quantities": [{"quantity": "the lowest top over the free gas, in eV", "methods_and_checks": ["Plane-wave PAW DFT in VASP 6.6.1, at Γ, in periodic amorphous cells with no surface, which a learned potential quenched or annealed and DFT relaxed. The learned potential PET-MAD searched the bonds, and r²SCAN+rVV10 repeated a few. The other methods are single points at its structures. A molecule H–Y splits across a bond M–X, to give M–Y and X–H. It reacts, with no second one to help it, and energies have no zero-point term. A top is a path's highest saddle, and its barrier counts from the lowest minimum found before it, inside the film. A lowest value is among the few bonds that DFT repeated, and a typical one is a mean over about three near the potential's median. Energies over the free gas include the strain of making room in a cell of fixed volume, which a surface would spare, and which can outweigh the bonds' own energies in a dense film or for a large molecule. At a metal, Y usually ends among several cations, of which M is only one and needn't be the nearest, so a film's different bonds can give much the same products. In a silicate X may have no second Si, so that the reaction there cuts no bridge between two Si. These reactions missed our thin check against measurements: the lowest energies of reaction were about 1.1 eV (530%) too low, the measured ones lay between our lowest and typical ones, and one of three orders was wrong. In small molecules all four functionals put such tops about 0.2 eV (15%) under CCSD(T)'s, so their agreement doesn't bound the error. A typical value is also unsure by about 0.2 eV (11 to 27%), from the choice of bonds. In films with a metal, a harder search moved values by up to 0.4 eV (about half their size), and a large molecule's typical ones by far more."], "members": [{"member": "Si–C", "r²SCAN+rVV10": 1.37, "r²SCAN": 1.47, "rev-vdW-DF2": 1.49, "PBE0-D3(BJ)": 1.26}, {"member": "Si–H", "r²SCAN+rVV10": 2.16, "r²SCAN": 2.28, "rev-vdW-DF2": 2.11, "PBE0-D3(BJ)": 2.11}, {"member": "Si–N", "r²SCAN+rVV10": 1.16, "r²SCAN": 1.24, "rev-vdW-DF2": 1.3, "PBE0-D3(BJ)": 0.99}], "agreement": {"margin": 0.1, "all methods": {"on_each_member's_sign": {"agree": 3, "disagree": 0}, "on_each_pair's_order": {"agree": 3, "disagree": 0}}, "r²SCAN against r²SCAN+rVV10": {"on_each_member's_sign": {"agree": 3, "disagree": 0}, "on_each_pair's_order": {"agree": 3, "disagree": 0}, "mean_difference": 0.1, "mean_absolute_difference_as_percent_of_the_mean_size": 6.4, "mean_absolute_difference_in_changes_between_members_as_percent_of_their_mean_size": 4.0}, "rev-vdW-DF2 against r²SCAN+rVV10": {"on_each_member's_sign": {"agree": 3, "disagree": 0}, "on_each_pair's_order": {"agree": 3, "disagree": 0}, "mean_difference": 0.07, "mean_absolute_difference_as_percent_of_the_mean_size": 6.6, "mean_absolute_difference_in_changes_between_members_as_percent_of_their_mean_size": 19.0}, "PBE0-D3(BJ) against r²SCAN+rVV10": {"on_each_member's_sign": {"agree": 3, "disagree": 0}, "on_each_pair's_order": {"agree": 3, "disagree": 0}, "mean_difference": -0.11, "mean_absolute_difference_as_percent_of_the_mean_size": 7.0, "mean_absolute_difference_in_changes_between_members_as_percent_of_their_mean_size": 12.0}}}, {"quantity": "the barrier at the bond with the lowest top, in eV", "methods_and_checks": ["Plane-wave PAW DFT in VASP 6.6.1, at Γ, in periodic amorphous cells with no surface, which a learned potential quenched or annealed and DFT relaxed. The learned potential PET-MAD searched the bonds, and r²SCAN+rVV10 repeated a few. The other methods are single points at its structures. A molecule H–Y splits across a bond M–X, to give M–Y and X–H. It reacts, with no second one to help it, and energies have no zero-point term. A top is a path's highest saddle, and its barrier counts from the lowest minimum found before it, inside the film. A lowest value is among the few bonds that DFT repeated, and a typical one is a mean over about three near the potential's median. Energies over the free gas include the strain of making room in a cell of fixed volume, which a surface would spare, and which can outweigh the bonds' own energies in a dense film or for a large molecule. At a metal, Y usually ends among several cations, of which M is only one and needn't be the nearest, so a film's different bonds can give much the same products. In a silicate X may have no second Si, so that the reaction there cuts no bridge between two Si. These reactions missed our thin check against measurements: the lowest energies of reaction were about 1.1 eV (530%) too low, the measured ones lay between our lowest and typical ones, and one of three orders was wrong. In small molecules all four functionals put such tops about 0.2 eV (15%) under CCSD(T)'s, so their agreement doesn't bound the error. A typical value is also unsure by about 0.2 eV (11 to 27%), from the choice of bonds. In films with a metal, a harder search moved values by up to 0.4 eV (about half their size), and a large molecule's typical ones by far more."], "members": [{"member": "Si–C", "r²SCAN+rVV10": 1.32, "r²SCAN": 1.3, "rev-vdW-DF2": 1.4, "PBE0-D3(BJ)": 1.29}, {"member": "Si–H", "r²SCAN+rVV10": 2.3, "r²SCAN": 2.32, "rev-vdW-DF2": 2.29, "PBE0-D3(BJ)": 2.28}, {"member": "Si–N", "r²SCAN+rVV10": 0.75, "r²SCAN": 0.74, "rev-vdW-DF2": 0.87, "PBE0-D3(BJ)": 0.69}], "agreement": {"margin": 0.1, "all methods": {"on_each_member's_sign": {"agree": 3, "disagree": 0}, "on_each_pair's_order": {"agree": 3, "disagree": 0}}, "r²SCAN against r²SCAN+rVV10": {"on_each_member's_sign": {"agree": 3, "disagree": 0}, "on_each_pair's_order": {"agree": 3, "disagree": 0}, "mean_difference": -0.00333, "mean_absolute_difference_as_percent_of_the_mean_size": 1.1, "mean_absolute_difference_in_changes_between_members_as_percent_of_their_mean_size": 2.6}, "rev-vdW-DF2 against r²SCAN+rVV10": {"on_each_member's_sign": {"agree": 3, "disagree": 0}, "on_each_pair's_order": {"agree": 3, "disagree": 0}, "mean_difference": 0.0633, "mean_absolute_difference_as_percent_of_the_mean_size": 4.8, "mean_absolute_difference_in_changes_between_members_as_percent_of_their_mean_size": 8.4}, "PBE0-D3(BJ) against r²SCAN+rVV10": {"on_each_member's_sign": {"agree": 3, "disagree": 0}, "on_each_pair's_order": {"agree": 3, "disagree": 0}, "mean_difference": -0.0367, "mean_absolute_difference_as_percent_of_the_mean_size": 2.5, "mean_absolute_difference_in_changes_between_members_as_percent_of_their_mean_size": 2.6}}}, {"quantity": "the lowest energy of reaction, in eV", "methods_and_checks": ["Plane-wave PAW DFT in VASP 6.6.1, at Γ, in periodic amorphous cells with no surface, which a learned potential quenched or annealed and DFT relaxed. The learned potential PET-MAD searched the bonds, and r²SCAN+rVV10 repeated a few. The other methods are single points at its structures. A molecule H–Y splits across a bond M–X, to give M–Y and X–H. It reacts, with no second one to help it, and energies have no zero-point term. A top is a path's highest saddle, and its barrier counts from the lowest minimum found before it, inside the film. A lowest value is among the few bonds that DFT repeated, and a typical one is a mean over about three near the potential's median. Energies over the free gas include the strain of making room in a cell of fixed volume, which a surface would spare, and which can outweigh the bonds' own energies in a dense film or for a large molecule. At a metal, Y usually ends among several cations, of which M is only one and needn't be the nearest, so a film's different bonds can give much the same products. In a silicate X may have no second Si, so that the reaction there cuts no bridge between two Si. These reactions missed our thin check against measurements: the lowest energies of reaction were about 1.1 eV (530%) too low, the measured ones lay between our lowest and typical ones, and one of three orders was wrong. In small molecules all four functionals put such tops about 0.2 eV (15%) under CCSD(T)'s, so their agreement doesn't bound the error. A typical value is also unsure by about 0.2 eV (11 to 27%), from the choice of bonds. In films with a metal, a harder search moved values by up to 0.4 eV (about half their size), and a large molecule's typical ones by far more."], "members": [{"member": "Si–C", "r²SCAN+rVV10": -1.49, "r²SCAN": -1.42, "rev-vdW-DF2": -1.28, "PBE0-D3(BJ)": -1.77}, {"member": "Si–H", "note": "This is an exchange, so its energy is only that of the film's ending in another form.", "r²SCAN+rVV10": 0.0, "r²SCAN": 0.0, "rev-vdW-DF2": 0.0, "PBE0-D3(BJ)": 0.0}, {"member": "Si–N", "r²SCAN+rVV10": -0.89, "r²SCAN": -0.78, "rev-vdW-DF2": -0.73, "PBE0-D3(BJ)": -1.03}], "agreement": {"margin": 0.1, "all methods": {"on_each_member's_sign": {"agree": 2, "disagree": 0, "too_close_to_tell": 1}, "on_each_pair's_order": {"agree": 3, "disagree": 0}}, "r²SCAN against r²SCAN+rVV10": {"on_each_member's_sign": {"agree": 2, "disagree": 0, "too_close_to_tell": 1}, "on_each_pair's_order": {"agree": 3, "disagree": 0}, "mean_difference": 0.06, "mean_absolute_difference_as_percent_of_the_mean_size": 7.6, "mean_absolute_difference_in_changes_between_members_as_percent_of_their_mean_size": 7.4}, "rev-vdW-DF2 against r²SCAN+rVV10": {"on_each_member's_sign": {"agree": 2, "disagree": 0, "too_close_to_tell": 1}, "on_each_pair's_order": {"agree": 3, "disagree": 0}, "mean_difference": 0.123, "mean_absolute_difference_as_percent_of_the_mean_size": 15.5, "mean_absolute_difference_in_changes_between_members_as_percent_of_their_mean_size": 14.1}, "PBE0-D3(BJ) against r²SCAN+rVV10": {"on_each_member's_sign": {"agree": 2, "disagree": 0, "too_close_to_tell": 1}, "on_each_pair's_order": {"agree": 3, "disagree": 0}, "mean_difference": -0.14, "mean_absolute_difference_as_percent_of_the_mean_size": 17.6, "mean_absolute_difference_in_changes_between_members_as_percent_of_their_mean_size": 18.8}}}, {"quantity": "a typical top over the free gas, in eV", "methods_and_checks": ["Plane-wave PAW DFT in VASP 6.6.1, at Γ, in periodic amorphous cells with no surface, which a learned potential quenched or annealed and DFT relaxed. The learned potential PET-MAD searched the bonds, and r²SCAN+rVV10 repeated a few. The other methods are single points at its structures. A molecule H–Y splits across a bond M–X, to give M–Y and X–H. It reacts, with no second one to help it, and energies have no zero-point term. A top is a path's highest saddle, and its barrier counts from the lowest minimum found before it, inside the film. A lowest value is among the few bonds that DFT repeated, and a typical one is a mean over about three near the potential's median. Energies over the free gas include the strain of making room in a cell of fixed volume, which a surface would spare, and which can outweigh the bonds' own energies in a dense film or for a large molecule. At a metal, Y usually ends among several cations, of which M is only one and needn't be the nearest, so a film's different bonds can give much the same products. In a silicate X may have no second Si, so that the reaction there cuts no bridge between two Si. These reactions missed our thin check against measurements: the lowest energies of reaction were about 1.1 eV (530%) too low, the measured ones lay between our lowest and typical ones, and one of three orders was wrong. In small molecules all four functionals put such tops about 0.2 eV (15%) under CCSD(T)'s, so their agreement doesn't bound the error. A typical value is also unsure by about 0.2 eV (11 to 27%), from the choice of bonds. In films with a metal, a harder search moved values by up to 0.4 eV (about half their size), and a large molecule's typical ones by far more."], "members": [{"member": "Si–C", "note": "It's over 3 bonds.", "r²SCAN+rVV10": 2.71, "r²SCAN": 2.81, "rev-vdW-DF2": 2.74, "PBE0-D3(BJ)": 2.63}, {"member": "Si–H", "note": "It's over 3 bonds.", "r²SCAN+rVV10": 2.49, "r²SCAN": 2.6, "rev-vdW-DF2": 2.49, "PBE0-D3(BJ)": 2.49}, {"member": "Si–N", "note": "It's over 3 bonds. The potential found a path of this reaction's own at only 15 of 24 random bonds. M and X stay bonded at 1 of them.", "r²SCAN+rVV10": 2.44, "r²SCAN": 2.54, "rev-vdW-DF2": 2.42, "PBE0-D3(BJ)": 2.3}], "agreement": {"margin": 0.1, "all methods": {"on_each_member's_sign": {"agree": 3, "disagree": 0}, "on_each_pair's_order": {"agree": 2, "disagree": 0, "too_close_to_tell": 1}}, "r²SCAN against r²SCAN+rVV10": {"on_each_member's_sign": {"agree": 3, "disagree": 0}, "on_each_pair's_order": {"agree": 2, "disagree": 0, "too_close_to_tell": 1}, "mean_difference": 0.103, "mean_absolute_difference_as_percent_of_the_mean_size": 4.1, "mean_absolute_difference_in_changes_between_members_as_percent_of_their_mean_size": 3.7}, "rev-vdW-DF2 against r²SCAN+rVV10": {"on_each_member's_sign": {"agree": 3, "disagree": 0}, "on_each_pair's_order": {"agree": 2, "disagree": 0, "too_close_to_tell": 1}, "mean_difference": 0.00333, "mean_absolute_difference_as_percent_of_the_mean_size": 0.7, "mean_absolute_difference_in_changes_between_members_as_percent_of_their_mean_size": 18.5}, "PBE0-D3(BJ) against r²SCAN+rVV10": {"on_each_member's_sign": {"agree": 3, "disagree": 0}, "on_each_pair's_order": {"agree": 2, "disagree": 0, "too_close_to_tell": 1}, "mean_difference": -0.0733, "mean_absolute_difference_as_percent_of_the_mean_size": 2.9, "mean_absolute_difference_in_changes_between_members_as_percent_of_their_mean_size": 51.9}}}, {"quantity": "a typical barrier, in eV", "methods_and_checks": ["Plane-wave PAW DFT in VASP 6.6.1, at Γ, in periodic amorphous cells with no surface, which a learned potential quenched or annealed and DFT relaxed. The learned potential PET-MAD searched the bonds, and r²SCAN+rVV10 repeated a few. The other methods are single points at its structures. A molecule H–Y splits across a bond M–X, to give M–Y and X–H. It reacts, with no second one to help it, and energies have no zero-point term. A top is a path's highest saddle, and its barrier counts from the lowest minimum found before it, inside the film. A lowest value is among the few bonds that DFT repeated, and a typical one is a mean over about three near the potential's median. Energies over the free gas include the strain of making room in a cell of fixed volume, which a surface would spare, and which can outweigh the bonds' own energies in a dense film or for a large molecule. At a metal, Y usually ends among several cations, of which M is only one and needn't be the nearest, so a film's different bonds can give much the same products. In a silicate X may have no second Si, so that the reaction there cuts no bridge between two Si. These reactions missed our thin check against measurements: the lowest energies of reaction were about 1.1 eV (530%) too low, the measured ones lay between our lowest and typical ones, and one of three orders was wrong. In small molecules all four functionals put such tops about 0.2 eV (15%) under CCSD(T)'s, so their agreement doesn't bound the error. A typical value is also unsure by about 0.2 eV (11 to 27%), from the choice of bonds. In films with a metal, a harder search moved values by up to 0.4 eV (about half their size), and a large molecule's typical ones by far more."], "members": [{"member": "Si–C", "note": "It's over 3 bonds.", "r²SCAN+rVV10": 2.65, "r²SCAN": 2.65, "rev-vdW-DF2": 2.65, "PBE0-D3(BJ)": 2.64}, {"member": "Si–H", "note": "It's over 3 bonds.", "r²SCAN+rVV10": 2.46, "r²SCAN": 2.47, "rev-vdW-DF2": 2.44, "PBE0-D3(BJ)": 2.51}, {"member": "Si–N", "note": "It's over 3 bonds. The potential found a path of this reaction's own at only 15 of 24 random bonds. M and X stay bonded at 1 of them.", "r²SCAN+rVV10": 1.73, "r²SCAN": 1.73, "rev-vdW-DF2": 1.7, "PBE0-D3(BJ)": 1.72}], "agreement": {"margin": 0.1, "all methods": {"on_each_member's_sign": {"agree": 3, "disagree": 0}, "on_each_pair's_order": {"agree": 3, "disagree": 0}}, "r²SCAN against r²SCAN+rVV10": {"on_each_member's_sign": {"agree": 3, "disagree": 0}, "on_each_pair's_order": {"agree": 3, "disagree": 0}, "mean_difference": 0.00333, "mean_absolute_difference_as_percent_of_the_mean_size": 0.1, "mean_absolute_difference_in_changes_between_members_as_percent_of_their_mean_size": 1.1}, "rev-vdW-DF2 against r²SCAN+rVV10": {"on_each_member's_sign": {"agree": 3, "disagree": 0}, "on_each_pair's_order": {"agree": 3, "disagree": 0}, "mean_difference": -0.0167, "mean_absolute_difference_as_percent_of_the_mean_size": 0.7, "mean_absolute_difference_in_changes_between_members_as_percent_of_their_mean_size": 3.3}, "PBE0-D3(BJ) against r²SCAN+rVV10": {"on_each_member's_sign": {"agree": 3, "disagree": 0}, "on_each_pair's_order": {"agree": 3, "disagree": 0}, "mean_difference": 0.01, "mean_absolute_difference_as_percent_of_the_mean_size": 1.0, "mean_absolute_difference_in_changes_between_members_as_percent_of_their_mean_size": 6.5}}}, {"quantity": "a typical energy of reaction, in eV", "methods_and_checks": ["Plane-wave PAW DFT in VASP 6.6.1, at Γ, in periodic amorphous cells with no surface, which a learned potential quenched or annealed and DFT relaxed. The learned potential PET-MAD searched the bonds, and r²SCAN+rVV10 repeated a few. The other methods are single points at its structures. A molecule H–Y splits across a bond M–X, to give M–Y and X–H. It reacts, with no second one to help it, and energies have no zero-point term. A top is a path's highest saddle, and its barrier counts from the lowest minimum found before it, inside the film. A lowest value is among the few bonds that DFT repeated, and a typical one is a mean over about three near the potential's median. Energies over the free gas include the strain of making room in a cell of fixed volume, which a surface would spare, and which can outweigh the bonds' own energies in a dense film or for a large molecule. At a metal, Y usually ends among several cations, of which M is only one and needn't be the nearest, so a film's different bonds can give much the same products. In a silicate X may have no second Si, so that the reaction there cuts no bridge between two Si. These reactions missed our thin check against measurements: the lowest energies of reaction were about 1.1 eV (530%) too low, the measured ones lay between our lowest and typical ones, and one of three orders was wrong. In small molecules all four functionals put such tops about 0.2 eV (15%) under CCSD(T)'s, so their agreement doesn't bound the error. A typical value is also unsure by about 0.2 eV (11 to 27%), from the choice of bonds. In films with a metal, a harder search moved values by up to 0.4 eV (about half their size), and a large molecule's typical ones by far more."], "members": [{"member": "Si–C", "note": "It's over 3 bonds.", "r²SCAN+rVV10": 1.61, "r²SCAN": 1.7, "rev-vdW-DF2": 1.66, "PBE0-D3(BJ)": 1.44}, {"member": "Si–H", "note": "It's over 3 bonds. This is an exchange, so its energy is only that of the film's ending in another form.", "r²SCAN+rVV10": 0.0, "r²SCAN": 0.0, "rev-vdW-DF2": 0.0, "PBE0-D3(BJ)": 0.0}, {"member": "Si–N", "note": "It's over 3 bonds. The potential found a path of this reaction's own at only 15 of 24 random bonds. M and X stay bonded at 1 of them.", "r²SCAN+rVV10": 1.36, "r²SCAN": 1.44, "rev-vdW-DF2": 1.47, "PBE0-D3(BJ)": 1.11}], "agreement": {"margin": 0.1, "all methods": {"on_each_member's_sign": {"agree": 2, "disagree": 0, "too_close_to_tell": 1}, "on_each_pair's_order": {"agree": 3, "disagree": 0}}, "r²SCAN against r²SCAN+rVV10": {"on_each_member's_sign": {"agree": 2, "disagree": 0, "too_close_to_tell": 1}, "on_each_pair's_order": {"agree": 3, "disagree": 0}, "mean_difference": 0.0567, "mean_absolute_difference_as_percent_of_the_mean_size": 5.7, "mean_absolute_difference_in_changes_between_members_as_percent_of_their_mean_size": 5.6}, "rev-vdW-DF2 against r²SCAN+rVV10": {"on_each_member's_sign": {"agree": 2, "disagree": 0, "too_close_to_tell": 1}, "on_each_pair's_order": {"agree": 3, "disagree": 0}, "mean_difference": 0.0533, "mean_absolute_difference_as_percent_of_the_mean_size": 5.4, "mean_absolute_difference_in_changes_between_members_as_percent_of_their_mean_size": 6.8}, "PBE0-D3(BJ) against r²SCAN+rVV10": {"on_each_member's_sign": {"agree": 2, "disagree": 0, "too_close_to_tell": 1}, "on_each_pair's_order": {"agree": 3, "disagree": 0}, "mean_difference": -0.14, "mean_absolute_difference_as_percent_of_the_mean_size": 14.1, "mean_absolute_difference_in_changes_between_members_as_percent_of_their_mean_size": 15.5}}}]}